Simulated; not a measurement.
{"material": "amorphous SiO₂/largely crystalline HfO₂ with an oxide layer of 75% Sr and 25% Eu", "family": "dipole layers between amorphous silica and largely crystalline hafnia", "design": {"dopant": "Eu", "codopant": "Sr", "share": 75}, "added_cations_1e14_per_cm2": {"Eu": 1.81, "Sr": 5.44}, "method": "Learned potentials made this structure. NEP89 quenched the two films, and PET-MAD relaxed them, and then, with every mass set to 25 u, melted the middle of the stack at 5000 K, held it at 3200 K for 4.5 ps, cooled it to 1400 K in 9 ps and then to 100 K, and relaxed it. r²SCAN in VASP at 420 eV (PAW, Γ point, dipole correction) then relaxed it for up to 12 steps, towards 0.12 eV/Å. Atoms tagged 0 stayed where the potentials put them, and those tagged 2 moved as one body. A threshold shift is the vacuum step of a blank, which is the same stack with a layer of HfO₂, less this stack's. The learned potential is poor for open 4f shells, so it melted Y in place of Eu, and only the DFT relaxation tells the two apart. There Eu is trivalent, with its 4f electrons held in the core, so their levels are left out of the gap. Our DFT code has no PAW file of Eu, Gd or Yb with 4f in the core, so VASP calculated these cells. The undoped ones are our DFT code's.", "check_against_measurements": "This method missed its check: for six elements, differences between mean shifts were 0.32 V off, where 0.25 was allowed and predicting no change gives 0.44. That supports a large change's direction, and not its size. The other quantities are unchecked. No measured shift was compared for Eu. Measured with Sr alone, in other stacks: the most negative of five caps of unknown dose (Kirsch et al., Applied Physics Letters, 2008), whose shifts were 0.25 to 0.6 V in size (Sivasubramani et al., VLSI Symposium 2007).", "limits": "There is no silicon channel, gate metal or fixed charge, and the layer was put at the interface by hand. The potentials have no explicit long-range electrostatics. PET-MAD's energies favour large dipoles more than r²SCAN's do, so it probably exaggerates differences between layers. The slab's free faces can set its gap. The melt's height is fixed by an assumed volume for each oxide, which the added thickness mostly repeats.", "note": "This is one small glass. Its step scatters from glass to glass by 0.6 to 1.2 V, depending on the layer, so only the mean of many is a prediction. A state's shares are of its weight inside VASP's PAW spheres, and another division would give other shares.", "zero_of_the_shifts": "The blank only adds HfO₂ to HfO₂, which should shift nothing, yet its vacuum step lies 0.26 ± 0.05 V from that of the stack with no layer, for an unknown cause. So the zero of these shifts is unsure by about that much, and those from the blank were mostly more negative than the measured ones.", "threshold_shift_of_all_cells_V": {"mean": -1.008, "standard_error": 0.083, "cells": 128, "mean_from_the_stack_with_no_layer": -0.743}, "r2SCAN": {"vacuum_step_hafnia_less_silica_eV": -0.693, "slab_gap_eV": 4.392, "highest_filled_state_shares": {"O": 0.92, "Si": 0.0, "Hf": 0.06, "Sr": 0.02, "Eu": 0.0}, "lowest_empty_state_shares": {"O": 0.33, "Si": 0.07, "Hf": 0.47, "Sr": 0.08, "Eu": 0.04}, "threshold_shift_V": -0.314, "largest_force_left_eV_per_angstrom": 0.078, "dopants": {"Eu": {"effective_coordination_number": 4.85, "oxygen_bond_angstrom": 2.219, "share_of_its_oxygens_on_Si": 0.6, "share_of_its_oxygens_on_Hf": 0.5}, "Sr": {"effective_coordination_number": 5.24, "oxygen_bond_angstrom": 2.55, "share_of_its_oxygens_on_Si": 0.31, "share_of_its_oxygens_on_Hf": 0.81}}, "Si_O_Si_bridges": 43, "oxygens_on_one_Si": 10, "O_O_bonds": 0}, "structure_from_the_learned_potentials": {"cell_angstrom": [10.5, 10.5, 29.0], "elements": "O Si O Si O O O O O O Si O Si O O O O Si O Si O O O Si O O Si O O O O Si Si Si O O Si O Si O O O O O O O Si Si Si O Si O Si Si O Si O O O O Si O Si Si O O O O O O Si O O Hf O O Hf Hf Hf Hf O Hf O O Hf O Hf Hf Hf Hf O Hf O O O Hf O O Hf Hf O O O O O O O O O O O Hf Hf O O O O O Hf O Hf Hf O Hf Hf O O O Hf O O O O O O O Hf O O O O O O O O Sr Sr Eu Eu Sr Sr O O O Sr O Sr O O O O", "tags": "01110011101001001010010001100110000011100011000111010000011110111111101121121222211212222111122112211222212212121121222121121112222112111112121111111111111111111", "positions_angstrom": [[3.092, 1.121, 7.565], [0.806, 9.358, 10.587], [5.301, 5.836, 9.822], [6.486, 9.099, 10.925], [2.183, 6.984, 5.774], [3.866, 6.94, 7.815], [1.766, 2.363, 9.418], [10.283, 8.427, 9.694], [7.838, 7.503, 15.433], [9.058, 6.115, 8.483], [2.794, 0.535, 15.921], [5.565, 9.463, 7.407], [1.804, 0.98, 8.531], [1.734, 8.622, 11.658], [3.583, 2.873, 5.751], [0.832, 9.074, 6.413], [9.277, 2.012, 10.428], [8.568, 6.41, 6.973], [1.754, 10.241, 9.57], [7.041, 9.083, 7.968], [3.903, 4.361, 8.048], [9.946, 7.501, 12.958], [1.005, 6.893, 8.086], [4.42, 4.039, 6.534], [9.868, 6.897, 6.084], [5.312, 8.03, 11.37], [5.441, 1.37, 10.997], [9.535, 0.22, 5.404], [8.294, 2.97, 8.034], [1.22, 1.857, 11.88], [5.586, 10.356, 10.47], [8.001, 0.454, 5.937], [0.483, 0.132, 6.139], [3.167, 1.306, 5.96], [6.786, 10.088, 5.199], [8.024, 4.979, 6.35], [2.756, 5.432, 11.61], [6.955, 6.13, 11.878], [7.861, 4.752, 11.918], [7.524, 7.674, 7.215], [7.779, 2.079, 5.759], [0.487, 0.898, 7.586], [7.216, 8.712, 9.533], [0.013, 6.046, 10.564], [7.997, 10.326, 7.466], [5.934, 3.531, 6.741], [3.774, 6.914, 6.17], [8.052, 2.829, 9.689], [2.409, 2.428, 10.898], [5.119, 7.93, 15.838], [7.532, 3.424, 6.682], [4.184, 5.912, 12.236], [3.947, 5.738, 8.921], [5.308, 9.598, 5.81], [4.627, 8.132, 5.459], [0.841, 7.464, 6.562], [4.285, 0.281, 5.392], [6.584, 2.194, 10.134], [3.99, 1.598, 15.638], [3.889, 1.798, 10.744], [10.114, 1.39, 11.714], [4.343, 5.45, 5.706], [10.317, 6.879, 9.202], [5.462, 6.422, 11.332], [8.074, 4.301, 10.376], [1.501, 5.878, 12.598], [2.672, 3.827, 11.679], [2.749, 5.837, 10.036], [7.382, 9.2, 12.256], [1.712, 0.873, 5.328], [10.417, 6.184, 12.161], [5.614, 1.248, 12.594], [3.769, 3.099, 21.794], [6.699, 7.952, 17.162], [10.473, 0.098, 18.388], [8.969, 8.345, 23.748], [4.982, 3.256, 16.267], [10.266, 3.094, 23.377], [2.355, 8.346, 22.276], [5.018, 3.094, 23.378], [6.49, 10.094, 21.986], [8.482, 8.743, 14.028], [9.347, 5.041, 12.626], [9.018, 6.593, 21.791], [8.864, 9.851, 19.604], [8.969, 1.347, 23.748], [10.266, 6.594, 23.376], [10.267, 10.093, 23.377], [7.603, 1.344, 22.273], [1.039, 4.757, 18.142], [2.726, 8.279, 20.06], [3.756, 3.322, 19.65], [2.773, 6.206, 17.844], [9.018, 10.093, 21.791], [3.72, 8.347, 23.752], [6.522, 4.73, 18.573], [7.718, 8.291, 20.205], [3.72, 4.851, 23.753], [2.354, 4.847, 22.277], [3.77, 6.644, 19.634], [0.166, 2.777, 18.601], [0.91, 4.844, 23.799], [3.72, 1.348, 23.751], [8.969, 4.846, 23.749], [1.241, 6.596, 21.988], [10.201, 8.338, 19.694], [9.02, 3.095, 21.79], [6.163, 8.344, 23.797], [10.127, 9.392, 14.899], [6.491, 3.094, 21.988], [0.464, 4.314, 16.302], [5.017, 10.094, 23.378], [3.801, 6.373, 16.069], [2.27, 7.224, 15.242], [6.162, 1.344, 23.799], [10.348, 6.416, 17.856], [1.24, 3.095, 21.989], [1.241, 10.096, 21.988], [7.604, 4.844, 22.273], [8.156, 1.314, 20.072], [2.353, 1.346, 22.277], [9.18, 6.632, 19.603], [5.16, 7.721, 18.625], [7.603, 8.345, 22.274], [1.537, 1.39, 18.29], [10.265, 4.886, 19.816], [7.423, 10.287, 14.746], [3.769, 10.096, 21.793], [5.017, 6.594, 23.377], [6.49, 6.594, 21.986], [3.769, 6.597, 21.793], [7.771, 4.84, 20.212], [2.739, 1.456, 19.982], [0.911, 8.345, 23.801], [8.059, 3.574, 17.977], [3.71, 4.517, 15.251], [9.035, 3.187, 19.677], [5.022, 4.974, 19.887], [2.484, 4.87, 20.084], [0.911, 1.344, 23.801], [7.677, 6.434, 18.09], [6.162, 4.843, 23.799], [2.791, 10.017, 14.684], [1.378, 1.361, 16.133], [10.25, 10.303, 11.417], [5.107, 9.599, 13.901], [9.178, 0.655, 16.344], [1.354, 8.536, 13.82], [7.313, 1.86, 13.726], [4.483, 9.985, 19.504], [8.789, 5.257, 16.073], [5.294, 2.936, 18.311], [5.569, 5.262, 16.874], [7.096, 3.745, 12.83], [1.672, 3.385, 14.537], [9.43, 1.699, 13.126], [1.242, 8.364, 17.842], [2.642, 3.216, 17.96], [2.927, 10.418, 17.461], [7.716, 9.57, 17.825], [6.715, 2.829, 15.557]]}, "structure_after_r2SCAN": {"cell_angstrom": [10.5, 10.5, 29.0], "elements": "O Si O Si O O O O O O Si O Si O O O O Si O Si O O O Si O O Si O O O O Si Si Si O O Si O Si O O O O O O O Si Si Si O Si O Si Si O Si O O O O Si O Si Si O O O O O O Si O O Hf O O Hf Hf Hf Hf O Hf O O Hf O Hf Hf Hf Hf O Hf O O O Hf O O Hf Hf O O O O O O O O O O O Hf Hf O O O O O Hf O Hf Hf O Hf Hf O O O Hf O O O O O O O Hf O O O O O O O O Sr Sr Eu Eu Sr Sr O O O Sr O Sr O O O O", "tags": "01110011101001001010010001100110000011100011000111010000011110111111101121121222211212222111122112211222212212121121222121121112222112111112121111111111111111111", "positions_angstrom": [[3.092, 1.121, 7.565], [0.839, 9.302, 10.514], [5.309, 5.872, 9.805], [6.554, 9.143, 10.862], [2.183, 6.984, 5.774], [3.866, 6.94, 7.815], [1.749, 2.388, 9.375], [10.24, 8.431, 9.657], [8.049, 7.456, 15.207], [9.058, 6.115, 8.483], [2.979, 0.498, 15.607], [5.565, 9.463, 7.407], [1.804, 0.98, 8.531], [1.792, 8.444, 11.45], [3.583, 2.873, 5.751], [0.832, 9.074, 6.413], [9.308, 1.943, 10.399], [8.568, 6.41, 6.973], [1.77, 10.229, 9.534], [7.041, 9.083, 7.968], [3.903, 4.361, 8.048], [9.966, 7.494, 12.832], [1.005, 6.893, 8.086], [4.42, 4.039, 6.534], [9.868, 6.897, 6.084], [5.385, 8.09, 11.374], [5.454, 1.354, 10.875], [9.535, 0.22, 5.404], [8.294, 2.97, 8.034], [1.279, 1.906, 11.826], [5.662, 10.364, 10.296], [8.001, 0.454, 5.937], [0.483, 0.132, 6.139], [3.167, 1.306, 5.96], [6.786, 10.088, 5.199], [8.024, 4.979, 6.35], [2.798, 5.443, 11.588], [7.007, 6.171, 11.802], [7.868, 4.768, 11.878], [7.524, 7.674, 7.215], [7.779, 2.079, 5.759], [0.487, 0.898, 7.586], [7.267, 8.658, 9.503], [0.033, 6.01, 10.524], [7.997, 10.326, 7.466], [5.934, 3.531, 6.741], [3.774, 6.914, 6.17], [8.101, 2.815, 9.677], [2.463, 2.453, 10.822], [5.36, 7.812, 15.575], [7.532, 3.424, 6.682], [4.206, 5.99, 12.205], [3.947, 5.738, 8.921], [5.308, 9.598, 5.81], [4.627, 8.132, 5.459], [0.841, 7.464, 6.562], [4.285, 0.281, 5.392], [6.617, 2.22, 10.091], [4.182, 1.534, 15.29], [3.908, 1.78, 10.588], [10.189, 1.376, 11.685], [4.343, 5.45, 5.706], [10.312, 6.874, 9.191], [5.501, 6.476, 11.304], [8.164, 4.282, 10.36], [1.512, 5.809, 12.561], [2.806, 3.826, 11.622], [2.746, 5.825, 10.015], [7.487, 9.316, 12.15], [1.712, 0.873, 5.328], [10.435, 6.142, 12.114], [5.587, 1.192, 12.462], [4.051, 3.0, 21.433], [6.931, 7.884, 16.917], [10.731, 0.06, 18.125], [9.252, 8.246, 23.388], [5.004, 3.203, 16.091], [10.548, 2.995, 23.016], [2.637, 8.248, 21.915], [5.3, 2.996, 23.017], [6.772, 9.996, 21.625], [8.613, 8.796, 13.906], [9.347, 5.03, 12.622], [9.301, 6.495, 21.43], [9.128, 9.763, 19.284], [9.251, 1.248, 23.387], [10.548, 6.495, 23.015], [10.55, 9.995, 23.016], [7.885, 1.246, 21.912], [1.299, 4.706, 17.826], [2.996, 8.174, 19.726], [4.036, 3.238, 19.336], [2.986, 6.125, 17.557], [9.3, 9.994, 21.43], [4.003, 8.248, 23.391], [6.796, 4.556, 18.231], [7.984, 8.18, 19.854], [4.002, 4.752, 23.392], [2.636, 4.749, 21.916], [4.037, 6.539, 19.308], [0.506, 2.736, 18.319], [1.193, 4.746, 23.438], [4.002, 1.249, 23.39], [9.252, 4.747, 23.388], [1.523, 6.498, 21.627], [10.439, 8.24, 19.334], [9.302, 2.996, 21.429], [6.445, 8.245, 23.436], [10.246, 9.434, 14.754], [6.774, 2.995, 21.627], [0.711, 4.231, 16.008], [5.3, 9.995, 23.017], [4.017, 6.294, 15.802], [2.479, 7.251, 15.097], [6.444, 1.245, 23.438], [10.578, 6.326, 17.514], [1.523, 2.996, 21.628], [1.523, 9.998, 21.628], [7.886, 4.746, 21.912], [8.446, 1.236, 19.725], [2.635, 1.247, 21.916], [9.412, 6.548, 19.253], [5.389, 7.656, 18.314], [7.885, 8.246, 21.913], [1.793, 1.312, 17.985], [10.524, 4.829, 19.478], [7.498, 10.251, 14.677], [4.051, 9.997, 21.432], [5.299, 6.495, 23.016], [6.772, 6.495, 21.625], [4.052, 6.499, 21.432], [8.034, 4.71, 19.854], [2.998, 1.38, 19.646], [1.194, 8.246, 23.44], [8.391, 3.453, 17.626], [3.847, 4.476, 14.965], [9.34, 3.108, 19.345], [5.297, 4.884, 19.535], [2.752, 4.763, 19.743], [1.194, 1.245, 23.44], [7.879, 6.311, 17.755], [6.444, 4.745, 23.438], [2.928, 10.015, 14.351], [1.576, 1.318, 15.862], [10.398, 10.278, 11.452], [5.237, 9.513, 13.782], [9.294, 0.778, 16.179], [1.463, 8.505, 13.654], [7.309, 1.838, 13.62], [4.751, 9.913, 19.153], [9.069, 5.225, 15.738], [5.582, 2.783, 18.074], [5.642, 5.16, 16.688], [7.027, 3.785, 12.741], [1.853, 3.258, 14.248], [9.509, 1.718, 13.09], [1.492, 8.293, 17.519], [3.003, 3.132, 17.576], [3.164, 10.348, 17.121], [7.944, 9.506, 17.557], [6.779, 2.819, 15.457]]}, "run_times": ["melt and quench of 2 cells with the learned potential PET-MAD, 64 runs (161 atoms): 1,931 to 5,747 s each on 4 vCPUs (AMD EPYC, Intel Xeon).", "r²SCAN relaxation in VASP, 128 runs (161 atoms): 1,063 to 5,224 s each on 16 vCPUs (AMD EPYC, Intel Xeon).", "HSE06 single point in VASP, 4 runs (161 atoms): 1,303 to 2,457 s each on 16 vCPUs (AMD EPYC, Intel Xeon)."]}